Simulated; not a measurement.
{"series": "Core levels after a step on bare Ru(0001): first WL₆ dissociates at its bond to L; and in this step the fragment gives L to the face", "what_changes": "the ligand L", "about": "These values are gathered from the members' own records, and the series may have further members that aren't given here. A pair of members is compared in the methods that have both. The methods disagree on it if two put it in opposite orders, each by more than any stated margin, and it's otherwise too close to tell if one is within that margin. Signs are counted likewise. A percentage is null where the mean size is within the margin. Agreement between methods doesn't show that they're right.", "quantities": [{"quantity": "W 4f7/2 binding energy from the Fermi level, in eV", "methods_and_checks": ["Plane-wave PAW DFT in VASP 6.6.1, as the difference of total energies with and without a core hole, corrected on a surface for the hole's periodic images. Each functional takes the same structure, which r²SCAN+rVV10 in our DFT code relaxed, mostly from a learned potential's proposal. Each element's binding energies are tied to one measured line, so the functionals' agreement on their size shows little, and it's their changes between members that test them. The runs have a frozen core, and on our test molecules r²SCAN's 2p shifts of Al, Si, P and S were on average 6 to 7% larger than all-electron PySCF's, by up to 0.6 eV, and some metals' were off by as large a share or more. A small shift whose initial- and final-state parts nearly cancel can be off by a larger one. A member with unlike atoms of an element gives the sort that its note names. Unless the quantity names an element, that atom can be of another element from one member to the next, as the one that binds comes first. Outside metals each face has its own zero, its vacuum level, so a change of binding energy between faces includes that of their potentials, and spectra wouldn't show it as it stands. Members can differ in their site and coverage, and their own records have the known errors."], "members": [{"member": "CO", "note": "4f7/2 of W in C4O4W, bonded to 4 C, and to 4 Ru of the surface; its sort is unchecked against measurements", "r²SCAN": 30.93, "RPBE": 30.95, "PBEsol": 30.92}, {"member": "F", "note": "4f7/2 of W in F4W, bonded to 4 F, and to Ru of the surface; its sort is unchecked against measurements", "r²SCAN": 33.71, "RPBE": 33.54, "PBEsol": 33.51}], "agreement": {"margin": 0.1, "all methods": {"on_each_member's_sign": {"agree": 2, "disagree": 0}, "on_each_pair's_order": {"agree": 1, "disagree": 0}}, "RPBE against r²SCAN": {"on_each_member's_sign": {"agree": 2, "disagree": 0}, "on_each_pair's_order": {"agree": 1, "disagree": 0}, "mean_difference": -0.075, "mean_absolute_difference_as_percent_of_the_mean_size": 0.3, "mean_absolute_difference_in_changes_between_members_as_percent_of_their_mean_size": 6.8}, "PBEsol against r²SCAN": {"on_each_member's_sign": {"agree": 2, "disagree": 0}, "on_each_pair's_order": {"agree": 1, "disagree": 0}, "mean_difference": -0.105, "mean_absolute_difference_as_percent_of_the_mean_size": 0.3, "mean_absolute_difference_in_changes_between_members_as_percent_of_their_mean_size": 6.8}}}, {"quantity": "shift from the substrate's own line, of a surface atom that the species has changed, in eV", "methods_and_checks": ["Plane-wave PAW DFT in VASP 6.6.1, as the difference of total energies with and without a core hole, corrected on a surface for the hole's periodic images. Each functional takes the same structure, which r²SCAN+rVV10 in our DFT code relaxed, mostly from a learned potential's proposal. Each element's binding energies are tied to one measured line, so the functionals' agreement on their size shows little, and it's their changes between members that test them. The runs have a frozen core, and on our test molecules r²SCAN's 2p shifts of Al, Si, P and S were on average 6 to 7% larger than all-electron PySCF's, by up to 0.6 eV, and some metals' were off by as large a share or more. A small shift whose initial- and final-state parts nearly cancel can be off by a larger one. A member with unlike atoms of an element gives the sort that its note names. Unless the quantity names an element, that atom can be of another element from one member to the next, as the one that binds comes first. Outside metals each face has its own zero, its vacuum level, so a change of binding energy between faces includes that of their potentials, and spectra wouldn't show it as it stands. Members can differ in their site and coverage, and their own records have the known errors."], "members": [{"member": "CO", "note": "3d5/2 of surface Ru bonded to 9 Ru, and to C of the species; its sort is unchecked against measurements", "r²SCAN": -0.12, "RPBE": -0.13, "PBEsol": -0.14}, {"member": "F", "note": "3d5/2 of surface Ru bonded to 9 Ru, and to F of the species; its sort is unchecked against measurements", "r²SCAN": -0.25, "RPBE": -0.25, "PBEsol": -0.22}], "agreement": {"margin": 0.1, "all methods": {"on_each_member's_sign": {"agree": 2, "disagree": 0}, "on_each_pair's_order": {"agree": 0, "disagree": 0, "too_close_to_tell": 1}}, "RPBE against r²SCAN": {"on_each_member's_sign": {"agree": 2, "disagree": 0}, "on_each_pair's_order": {"agree": 1, "disagree": 0}, "mean_difference": -0.005, "mean_absolute_difference_as_percent_of_the_mean_size": 2.7, "mean_absolute_difference_in_changes_between_members_as_percent_of_their_mean_size": 7.7}, "PBEsol against r²SCAN": {"on_each_member's_sign": {"agree": 2, "disagree": 0}, "on_each_pair's_order": {"agree": 0, "disagree": 0, "too_close_to_tell": 1}, "mean_difference": 0.005, "mean_absolute_difference_as_percent_of_the_mean_size": 13.5, "mean_absolute_difference_in_changes_between_members_as_percent_of_their_mean_size": 38.5}}}]}